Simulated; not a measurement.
{"formula": "BaTa2O6", "space_group": "P-31m", "property": "refractive index and optical absorption", "method": {"name": "r²SCAN by independent particles, moved to HSE06's gap, without excitons, local fields, phonons or spin–orbit coupling", "program": "dft", "known_error": "In our tests on 54 crystals with direct gaps over 1.2 eV, it missed the refractive index measured below the gap by 3% on average, while Abbe numbers were about a quarter too high, and absorption near the edge was often only half the measured."}, "notes": ["The onsets share the error of HSE06's gap. In our tests on 35 oxides of early transition metals to which it gave over 4 eV, HSE06's gap was always wider than the measured one, mostly an edge of absorption, by 1.0 eV on average.", "The remaining notes are on the crystal's structure and ground state.", "In a wide-gap oxide of Ti, V, Nb, Ta, Mo or W, the gap in r²SCAN is typically 0 to 15% below the measured edge of absorption, by our tests."], "structure": {"cell": {"a": 5.351, "c": 5.679}, "sites": [["Ba", "1a", 0, 0, 0], ["Ta", "2d", "1/3", "2/3", 0.5], ["O", "6k", 0.3953, 0, 0.303]], "relaxed_in": "r²SCAN", "starting_structure": "a calculated one from the Alexandria database"}, "values": {"refractive_index_at_long_wavelengths": 1.92, "electronic_permittivity": 3.67, "refractive_index_at_589_nm": 1.95, "refractive_index_at_589_nm_by_polarisation": {"across c": 1.97, "along c": 1.9}, "birefringence_at_long_wavelengths": 0.061, "birefringence_at_589_nm": 0.066, "abbe_number": 40, "onset_of_direct_absorption_at_1_per_μm_eV": 6.22, "onset_above_band_gap_eV": 0.26, "onset_of_direct_absorption_at_10_per_μm_eV": 6.34, "direct_absorption_at_589_nm_per_μm": 0, "efficiency_of_an_ideal_solar_cell_0.5_μm_thick_by_direct_absorption_percent": 0.0}, "ground_state": {"method": "r²SCAN", "program": "dft", "energy_above_hull_meV_per_atom": 17, "magnetic_order": "none"}, "notes_on_the_results": {"notes": ["Every transition is moved up by 1.15 eV, which makes the least direct gap 6.14 eV, as in HSE06. The band gap in HSE06 is 5.96 eV, and without phonons nothing is absorbed between the two.", "The transition across r²SCAN's least direct gap, at Γ, is forbidden or nearly so: its Kane energy 2|p|²/m is under 0.01 eV. The first transition at that point whose mean Kane energy is 1 eV or more lies 0.76 eV higher.", "The polarisations' onsets lie close together: their spread, from where one reaches 1 per μm to where all do, is 0.04 eV.", "Up to 13 eV, the mean ε₂, smoothed, has peaks of 6.8 at 7.2 eV, 4.0 at 9.9 eV, 4.5 at 11.1 eV and 4.3 at 12.6 eV.", "The remaining notes are on the crystal's structure and ground state.", "The crystal lies 17 meV per atom above another structure of this formula, one built by analogy with a form of BaNb₂O₆, in space group Pbam."]}, "run_times": {"this_property": ["HSE06 single point with band energies (9 atoms, 4×4×4 k-mesh, bands at 5 k-points): 16 s on 16 vCPUs (AMD EPYC).", "r²SCAN single point with independent-particle optics, 2 runs (9 atoms, 150 k-points): 5 s (1 k-point for the optics, 34 empty bands) and 5.2 min (45 empty bands) on 4 vCPUs (AMD EPYC).", "Together these used 25 vCPU-minutes."]}}